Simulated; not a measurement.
{"formula": "Be2(BO3)I", "space_group": "R-3c", "property": "band gap under pressure", "method": {"name": "r²SCAN, from cells of slightly less and more volume with the shape and atoms relaxed, at 0 K", "program": "dft", "known_error": "In our tests of r²SCAN on nine mostly stiff crystals without moments, the gap's dE/d ln V was on average 1.0 eV from the measured one and its dE/dP 7 meV per GPa, though a soft crystal's error per GPa can be many times that."}, "notes": ["The slopes leave out spin–orbit coupling, which can change them.", "The remaining notes are on the crystal's structure and ground state.", "The gap in r²SCAN is typically 20 to 30% too narrow, by our tests.", "With spin–orbit coupling a gap in r²SCAN is usually too narrow, so it needn't be nearer the real one than the gap without."], "caution": "Some of these results are doubtful; see the notes after them.", "structure": {"cell": {"a": 4.448, "c": 35.787}, "sites": [["Be", "12c", 0, 0, 0.0713], ["B", "6a", 0, 0, 0.25], ["O", "18e", 0.3086, 0, 0.25], ["I", "6b", 0, 0, 0]], "relaxed_in": "r²SCAN", "starting_structure": "a guess, made by putting other elements into another crystal's structure, and relaxing or resizing it with learned potentials"}, "values": {"gap_slope_with_pressure_meV_per_GPa": null, "gap_slope_with_log_volume_eV": null, "least_direct_gap_slope_with_log_volume_eV": null, "hydrostatic_bulk_modulus_GPa": 78.1}, "ground_state": {"method": "r²SCAN", "program": "dft", "energy_above_hull_meV_per_atom": 0, "band_gap_eV": 4.42, "band_gap_with_spin_orbit_eV": 4.08, "magnetic_order": "none"}, "notes_on_the_results": {"notes": ["With 2% less and more volume (steps of 0.02 in ln V), and the shape and atoms relaxed, the pressure changes by +1.64 and −1.48 GPa, which is a bulk modulus of 78.1 GPa. Each 1% of volume changes a by 0.21% and c by 0.59%.", "The r²SCAN gap changes by +47 meV when squeezed and by −170 meV when stretched. Those make no single slope. The squeezed side alone gives a dE/d ln V of −2.37 eV and the stretched side −8.52, and neither counts as a result.", "The least direct gap changes by +47 meV when squeezed and by −170 meV when stretched. Those make no single slope. The squeezed side alone gives a dE/d ln V of −2.37 eV and the stretched side −8.52, and neither counts as a result."]}, "run_times": {"this_property": ["r²SCAN relaxation in a fixed cell, 5 runs (14 atoms, 242 k-points): from 8 s (4 steps) to 12 s (1 step) on 16 vCPUs (Intel Xeon), summing to 56 s.", "r²SCAN single point with band energies, 3 runs (14 atoms, 50 k-points, bands at 25 k-points): 12 s each on 4 vCPUs (Intel Xeon), summing to 36 s.", "Together these used 17 vCPU-minutes."]}}